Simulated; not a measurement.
{"step": "CH2CHCH2* → CH2CHCH* + H*", "face": "NiSi₂(111)", "about": "Part of a network of reactions for the thermal atomic layer deposition of NiSi2 on itself. The slab was cut from the crystal at rev-vdW-DF2's lattice (a = 5.437 Å), and is 10.9 Å thick, with its lowest 50% of atoms held and Si outermost. In rev-vdW-DF2 it had the lowest surface energy of 18 endings of 9 low-index faces that aren't polar, each in its smallest cell, at chemical potentials midway between those of the film's equilibria with its two neighbouring solids. In rev-vdW-DF2's tests of this slab with Cl, CO and an adatom, a finer k-mesh than the energies' moved an energy of adsorption by up to 0.02 eV (2.5%), a wider cell (where the site was the same) by 0.009 eV (1.1%), and more held layers by 0.01 eV (1.2%), where the percentages are of those energies' mean size.", "method": "Plane-wave PAW DFT in our DFT code. rev-vdW-DF2 made the structures and vibrations, from starts that learned potentials proposed, and r²SCAN+rVV10, optB88-vdW and RPBE are single points on those structures. optB88-vdW is close kin to rev-vdW-DF2, so their agreement shows little, and RPBE has no dispersion, so it binds large fragments too weakly. A star marks what is adsorbed. Each fragment is alone in its cell on a clean face, where a film that grows is crowded and rough. Energies are electronic, with no zero-point energy unless they say so. The slab is Ni36Si72, with its lowest 54 atoms held, in a cell of 1.15 nm² by 27.5 Å, with a dipole correction. Its k-mesh is 2×2 shifted for structures and 3×3 shifted for energies, which are extrapolated from a Gaussian smearing of 0.2 eV. Each energy had a search for lower electronic states. rev-vdW-DF2's also tested for a magnet, and the other methods have spin only where it found one. Wavenumbers are with the slab held still, so by the reduced mass the stretch of a bond to one of its atoms is too low, by up to about half where that atom is much the lighter. Reactants and products are each at their lowest found, and apart, from runs that aren't among those timed here. Atoms count as bonded within 1.22 times the sum of their covalent radii plus 0.1 Å, and hollows of different stacking aren't told apart.", "search": "The learned potential PET-MAD began 18 scans and 40 guesses with the bonds half made, and refined the lowest, which it also tried at 24 other places. Another learned potential climbed from 32 copies of the lowest tops. DFT tried 4 of the lowest paths, and a lower one may exist. Moves between sites and conformers are taken to be faster than the step. One calculator jumped between all these structures, which is the likely cause of any warning on its trajectory's energy.", "known_errors": ["Against 15 barriers of small molecules on Ru, Rh, Ir and NiAl, derived from measurements (three are those of functionals that match molecular beams, one of them RPBE), the mean absolute error was 0.41 eV (46% of the mean size) in rev-vdW-DF2, 0.50 (55%) in r²SCAN+rVV10, 0.35 (39%) in optB88-vdW and 0.16 (18%) in RPBE. On average rev-vdW-DF2 put the 7 from the gas 0.56 eV (77%) too low, the 5 splittings on the surface 0.29 eV (31%) too low and the 3 recombinations 0.28 eV (22%) too high. In rev-vdW-DF2, 29 differences between them of over 0.2 eV (0.87 on average) were 58% off, and 86% had the right sign. So rev-vdW-DF2 missed our pass mark (0.2 eV and 25%, with differences under 50% off and 85% right in sign). RPBE met it. Trends between faces are barely tested. No measured case had a halogen, a precursor or a large ligand, or was on Mo or a silicide.", "A random 162 steps were searched again on PET-MAD alone, about three times as hard and from another seed. In rev-vdW-DF2 its top was over 0.1 eV lower (about 14% of a typical barrier) in 24, and that much higher in 11. Only 10 of the lower ones were converged saddles that lead to the products, and those were at most 0.5 eV lower.", "As a test of the program alone, VASP made r²SCAN+rVV10 single points on the same structures for 1099 steps of smaller fragments without spin. Its barriers differed from our DFT code's by a mean 0.004 eV (0.6% of their mean size), and by at most 0.03."], "outcome": "The top is a saddle that was converged on DFT's forces, with a negative curvature along its mode. DFT relaxations from its two sides gave the structures before and after it. Those could stop at 0.05 eV/Å, so either may be a shelf and no true minimum.", "top_above_the_reactants_eV": {"rev-vdW-DF2": 1.54, "r²SCAN+rVV10": 1.57, "optB88-vdW": 1.61, "RPBE": 1.52, "range": "0.09 eV, 6% of their mean size (0.07 eV without RPBE)"}, "reaction_energy_eV": {"rev-vdW-DF2": 0.25, "r²SCAN+rVV10": 0.1, "optB88-vdW": 0.21, "RPBE": 0.17, "range": "0.15 eV, 82% of their mean size (0.15 eV without RPBE)", "signs": "agree"}, "rates": {"about": "By transition-state theory, at kT/h over the highest in free energy of the top and the two sides, with no tunnelling, diffusion or count of equivalent paths. Where two fragments meet, a constant is per site, and is to be multiplied by both coverages. The adsorbate's atoms vibrate harmonically on a rigid slab, with imaginary modes and those under 50 cm⁻¹ raised to that, which understates the entropy of what is loosely bound.", "°C": [200, 300, 400], "forward": {"rev-vdW-DF2_zero_point_change_to_the_top_eV": -0.21, "rev-vdW-DF2_prefactor_over_the_top_at_300_°C_per_s": "5.3e+13", "log10_rate_constant_per_s": {"rev-vdW-DF2": [-0.6, 2.0, 3.8], "r²SCAN+rVV10": [-0.9, 1.8, 3.6], "optB88-vdW": [-1.3, 1.4, 3.3], "RPBE": [-0.4, 2.2, 4.0], "range": [0.9, 0.8, 0.7], "range_without_RPBE": [0.7, 0.6, 0.5]}}, "backward": {"rev-vdW-DF2_zero_point_change_to_the_top_eV": -0.09, "rev-vdW-DF2_prefactor_over_the_top_at_300_°C_per_s": "7.0e+12", "log10_rate_constant_per_s": {"rev-vdW-DF2": [-0.1, 2.2, 3.9], "r²SCAN+rVV10": [-1.9, 0.7, 2.5], "optB88-vdW": [-1.2, 1.3, 3.1], "RPBE": [-0.6, 1.8, 3.5], "range": [1.8, 1.5, 1.4], "range_without_RPBE": [1.8, 1.5, 1.4]}}}, "in_rev-vdW-DF2": {"apart": {"CH2CHCH2*": "C to 1 Si (×3)", "CH2CHCH*": "C to 1 Si (×2)", "H*": "H to 1 Si"}, "along_the_path": {"before": {"eV_against_the_top_on_the_structures_mesh": -1.18, "parting_C1–H2_Å": 1.1, "bonded": "C to 1 Si (×2)"}, "top": {"eV_against_the_top_on_the_structures_mesh": 0.0, "parting_C1–H2_Å": 1.41, "bonded": "C to 1 Si (×2); H to 1 Si"}, "after": {"eV_against_the_top_on_the_structures_mesh": -0.79, "parting_C1–H2_Å": 3.04, "bonded": "C to 1 Si (×2); H to 1 Ni and 1 Si"}}, "at_the_top": {"bonds_to_the_slab_Å": {"C1–Si(s)": [1.94], "H2–Si(s)": [1.89], "C6–Si(s)": [1.92]}, "own_bonds_Å": {"C1–H3": 1.1, "C1–C4": 1.38, "C4–H5": 1.1, "C4–C6": 1.5, "C6–H7": 1.11, "C6–H8": 1.11}, "bader_charge_e": -1.13, "bader_charges_e": {"C1": -0.66, "H2": 0.01, "H3": 0.04, "C4": -0.01, "H5": 0.03, "C6": -0.62, "H7": 0.04, "H8": 0.04}, "work_function_eV": {"clean": 4.74, "with_it": 4.23}, "largest_move_of_a_slab_atom_Å": 0.19, "wavenumbers_cm-1": "1009i 96 115 180 325 405 495 580 601 686 808 890 951 1041 1092 1127 1229 1318 1330 1460 2859 2907 2990 3011", "structure_Å": "C1 0.00 0.00 1.81; H2 -1.01 0.44 0.92; H3 -0.56 -0.66 2.49; C4 0.75 0.98 2.42; H5 0.69 1.00 3.52; C6 1.66 2.06 1.90; H7 1.35 3.02 2.35; H8 2.67 1.87 2.34; Si(s) 0.15 -0.73 0.02; Si(s) 1.91 2.43 0.03"}}, "run_times": ["a search for a fragment's poses with the learned potential PET-MAD (116 atoms): 493 s on 16 vCPUs (AMD EPYC).", "a search for a step's saddles with the learned potential PET-MAD (116 atoms): 913 s on 16 vCPUs (AMD EPYC).", "rev-vdW-DF2 search for a saddle and its ends in our DFT code, with the learned potential PET-MAD choosing the steps, 2 runs (116 atoms): 449 to 1,233 s each on 16 vCPUs (AMD EPYC).", "rev-vdW-DF2 relaxation of a slab in our DFT code (108 atoms): 33 s on 16 vCPUs (AMD EPYC).", "rev-vdW-DF2 single point on a slab in our DFT code, with a search for lower electronic states, 3 runs (108 to 116 atoms): 26 to 411 s each on 16 vCPUs (AMD EPYC).", "r²SCAN+rVV10 single point on a slab in our DFT code, with a search for lower electronic states, 2 runs (108 to 116 atoms): 128 to 201 s each on 16 vCPUs (AMD EPYC).", "optB88-vdW single point on a slab in our DFT code, with a search for lower electronic states, 2 runs (108 to 116 atoms): 47 to 79 s each on 16 vCPUs (AMD EPYC).", "RPBE single point on a slab in our DFT code, with a search for lower electronic states, 2 runs (108 to 116 atoms): 45 to 55 s each on 16 vCPUs (AMD EPYC).", "searches for saddles and their ends with a learned potential, and not DFT (116 atoms): 21 s on one shared H100.", "rev-vdW-DF2 force constants of an adsorbate by finite differences in our DFT code, 2 runs (116 atoms): 362 to 390 s each on 16 vCPUs (AMD EPYC)."]}